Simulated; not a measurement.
{"material": "ScRe₂ on GaN(10-10)", "family": "contacts to nitride semiconductors", "design": {"semiconductor": "GaN", "face": "(10-10)", "contact": "ScRe2"}, "name": "ScRe₂ on GaN(10-10)", "semiconductor": "GaN", "semiconductor_face": "(10-10)", "contact": "ScRe2", "contact_structure": "relaxed from COD 1522214", "contact_space_group": "P6_3/mmc", "spin": "none, so any magnetic order is left out", "terminating_element": null, "segregated_element": null, "method": "Periodic cells of alternating semiconductor and contact, each with two interfaces and its own orientation of the contact, which takes the strain. The learned potential PET-MAD chose each cell's endings and arrangement. Our DFT code then relaxed all but the semiconductor's middle in r²SCAN (PAW, 480 eV). A barrier joins r²SCAN's Fermi level to the bulk's HSE06 band edges through the electrostatic potential in that middle, with spin–orbit coupling in the valence edge. It and the interface energy are means of the cell's two interfaces. The interface energy is against the bulk semiconductor and the strained contact, whose strain energy is the learned potential's, at the chemical potentials given, which are in the middle of any range that is left free, and against the pure element for any added atoms. That with no reservoir has each cell at the potentials that favour it least, of those that the two crystals allow. A relaxation has settled once its forces are under 0.12 eV/Å and the next step promises under 0.03 eV, or once they are under 0.35 eV/Å and two steps have gained under 0.03 eV.", "check_against_measurements": {"summary": "This method failed its comparison with measurements on such contacts. Against published electron barriers of 13 contacts on GaN and AlN, it was 1.16 eV off (root mean square), though studies of n-type and p-type layers differ by more than that among themselves. Within one study, the difference between two contacts was 1.00 eV off, which is worse than the 0.42 eV of predicting none. AlGaN₂, BN, most compounds and interface energies are unchecked. That comparison came before the search was made to favour stoichiometric faces, and a rerun of most of its cases was still worse than predicting none. The calculated gaps of GaN and AlN are 3.15 and 5.61 eV, against a measured 3.43 (Liu et al., MRS Proceedings) and 6.02 (Physical Review B 82, 075208, 2010). So these values are this method's, and aren't known to be a real contact's.", "properties": {}}, "notes": ["every interface is clean and at 0 K; the search lets the outer 3 to 4 Å of each crystal mix, which for a reactive metal can take up most or all of the contact, as that may be only 11 Å thick", "the search is short and can miss the lowest arrangement, and the barriers have no image lowering or band bending", "the k-mesh is shifted to leave out the zone's centre, so states at a band's very edge aren't sampled; a negative barrier means that the Fermi level lies in the band, and its size is rough", "VASP supplied the band edges' small steps from the k-mesh to the true extrema, and the spin–orbit shift", "in choosing the cells, any more or less N than a stoichiometric face has was priced at whichever end of the semiconductor's range of chemical potentials favours it least"], "caution": "Some of these results are doubtful; see the notes after them.", "electron_barrier_eV": 1.12, "hole_barrier_eV": 2.04, "hse06_band_gap_eV": 3.15, "interface_energy_J_per_m2": 0.87, "interface_energy_with_no_reservoir_J_per_m2": 1.31, "values_are": "means over the cells", "cells_without_a_result": 0, "barrier_standard_error_eV": 0.38, "barrier_standard_error_is": "from the difference between a cell's two interfaces", "chemical_potentials_against_the_elements_eV": {"Ga": -0.65, "N": -0.65, "Sc": -0.59, "Re": -0.3}, "cells": [{"contact_face": "(0001)", "contact_strains_percent": [4.9, -1.3], "area_angstrom2": 49.7, "formula": "Ga44N45Re25Sc16", "electron_barrier_eV": 1.12, "hole_barrier_eV": 2.04, "interface_energy_J_per_m2": 0.87, "rough_electron_barriers_at_the_semiconductors_upper_and_lower_faces_from_the_field_in_its_middle_eV": [1.49, 0.74], "k_mesh": [6, 4, 1], "largest_force_eV_per_angstrom": 0.057, "relaxation_settled": true, "thickest_mixed_layer_angstrom": 2.2, "contact_atoms": 41, "contact_atoms_over_3.6_angstrom_from_the_semiconductors": 21, "structure_from_the_learned_potential": {"lattice_angstrom": [[0.0, 5.194, 0.0], [-9.565, 0.0, 0.0], [0.107, -0.044, 35.405]], "species": ["Re", "Re", "Re", "Re", "Re", "Re", "Sc", "Sc", "Re", "Sc", "Ga", "Sc", "N", "N", "N", "Ga", "N", "Ga", "N", "Ga", "Ga", "N", "N", "Ga", "N", "N", "Ga", "Ga", "Ga", "N", "Ga", "N", "Ga", "N", "Ga", "N", "Ga", "N", "Ga", "N", "Ga", "N", "Ga", "N", "Ga", "N", "Ga", "N", "Ga", "N", "Ga", "N", "Ga", "N", "Ga", "N", "Ga", "N", "Ga", "N", "Ga", "N", "Ga", "N", "Ga", "N", "Ga", "N", "Ga", "N", "Ga", "N", "Ga", "N", "Ga", "N", "Ga", "Ga", "Ga", "N", "N", "N", "N", "Ga", "Ga", "N", "Ga", "N", "Ga", "N", "N", "Ga", "N", "Ga", "N", "Ga", "Sc", "Ga", "N", "N", "Sc", "Re", "Ga", "Sc", "Re", "Sc", "Re", "Re", "Re", "Re", "Re", "Re", "Sc", "Sc", "Re", "Re", "Sc", "Sc", "Re", "Re", "Re", "Re", "Re", "Re", "Sc", "Sc", "Re", "Re", "Sc", "Sc"], "cartesian_positions_angstrom": [[-0.116, 0.499, -12.635], [-7.374, 1.737, -12.514], [-2.646, 1.839, -12.472], [-7.354, 4.359, -12.479], [-2.601, 4.34, -12.364], [-5.009, 3.026, -12.169], [-0.247, 3.077, -11.206], [-4.946, 0.417, -10.652], [-1.724, 0.38, -10.338], [-8.199, 0.453, -10.079], [-6.394, 2.709, -9.551], [-3.167, 2.852, -9.552], [-0.354, 4.652, -9.319], [-3.238, 0.698, -9.228], [-6.389, 0.745, -9.19], [-9.384, 2.712, -8.791], [-6.374, 3.268, -7.512], [-6.355, 5.224, -7.421], [-3.166, 3.268, -7.444], [-3.223, 5.215, -7.368], [-0.052, 5.118, -7.244], [-9.539, 3.216, -7.013], [-7.975, 0.627, -6.478], [-4.779, 2.626, -6.529], [-1.633, 0.641, -6.448], [-4.794, 0.665, -6.454], [-1.673, 2.587, -6.383], [-7.856, 2.578, -6.377], [-4.785, 0.004, -4.608], [-4.788, 3.235, -4.654], [-1.604, -0.003, -4.573], [-1.612, 3.241, -4.574], [-7.966, -0.004, -4.589], [-7.943, 3.239, -4.572], [-6.377, 2.599, -3.682], [-6.377, 0.642, -3.682], [-3.188, 2.599, -3.682], [-3.188, 0.642, -3.682], [0.0, 2.599, -3.682], [0.0, 0.642, -3.682], [-3.188, 0.002, -1.841], [-3.188, 3.239, -1.841], [0.0, 0.002, -1.841], [0.0, 3.239, -1.841], [-6.377, 0.002, -1.841], [-6.377, 3.239, -1.841], [-4.783, 2.599, -0.92], [-4.783, 0.642, -0.92], [-1.594, 2.599, -0.92], [-1.594, 0.642, -0.92], [-7.971, 2.599, -0.92], [-7.971, 0.642, -0.92], [-1.594, 0.002, 0.92], [-1.594, 3.239, 0.92], [-7.971, 0.002, 0.92], [-7.971, 3.239, 0.92], [-4.783, 0.002, 0.92], [-4.783, 3.239, 0.92], [-3.188, 2.599, 1.841], [-3.188, 0.642, 1.841], [0.0, 2.599, 1.841], [0.0, 0.642, 1.841], [-6.377, 2.599, 1.841], [-6.377, 0.642, 1.841], [0.0, 0.002, 3.682], [0.0, 3.239, 3.682], [-6.377, 0.002, 3.682], [-6.377, 3.239, 3.682], [-3.188, 0.002, 3.682], [-3.188, 3.239, 3.682], [-1.594, 2.599, 4.59], [-1.6, 0.642, 4.603], [-7.966, 2.6, 4.592], [-7.97, 0.643, 4.607], [-4.785, 2.598, 4.588], [-4.78, 0.641, 4.606], [-1.614, 5.197, 6.436], [-4.777, 5.198, 6.441], [-7.96, 5.204, 6.444], [-4.791, 3.242, 6.425], [-7.952, 3.245, 6.434], [-1.597, 3.24, 6.436], [-0.023, 0.656, 7.333], [-9.545, 2.608, 7.323], [-3.205, 2.6, 7.324], [-6.357, 0.644, 7.373], [-6.369, 2.601, 7.365], [-3.191, 0.644, 7.405], [-9.56, 5.214, 9.147], [-3.263, 3.258, 9.14], [-9.487, 3.283, 9.144], [-6.344, 5.225, 9.222], [-6.348, 3.269, 9.231], [-3.254, 5.198, 9.258], [-7.98, 0.709, 9.965], [-4.786, 2.594, 10.154], [-1.586, 2.688, 10.171], [-7.944, 2.683, 10.194], [-1.6, 0.53, 10.246], [-4.804, 0.637, 10.256], [-8.152, 0.388, 11.936], [-1.589, 0.341, 12.272], [-3.272, 3.134, 12.356], [-4.734, 0.482, 12.447], [-6.451, 3.065, 12.56], [-0.149, 3.027, 13.029], [-7.258, 1.676, 14.45], [-2.47, 1.724, 14.47], [-7.255, 4.401, 14.473], [-0.032, 0.437, 14.495], [-2.474, 4.307, 14.524], [-4.755, 3.027, 14.524], [-0.078, 3.033, 16.102], [-4.82, 0.436, 16.019], [-1.642, 0.436, 16.641], [-6.406, 3.033, 16.557], [-3.252, 3.028, 17.088], [-8.009, 0.438, 17.099], [-0.831, 4.278, 18.708], [-5.596, 1.678, 18.72], [-8.081, 3.032, 18.682], [-3.341, 0.435, 18.738], [-0.829, 1.797, 18.696], [-5.6, 4.384, 18.724], [-3.276, 3.032, 20.382], [-7.997, 0.432, 20.285], [-1.653, 0.444, 20.791], [-6.415, 3.032, 20.77], [-0.066, 3.041, 21.256], [-4.863, 0.424, 21.474]]}, "structure_relaxed_in_r2scan": {"lattice_angstrom": [[0.0, 5.194, 0.0], [-9.565, 0.0, 0.0], [0.172, -0.096, 35.385]], "species": ["Re", "Re", "Re", "Re", "Re", "Re", "Sc", "Sc", "Re", "Sc", "Ga", "Sc", "N", "N", "N", "Ga", "N", "Ga", "N", "Ga", "Ga", "N", "N", "Ga", "N", "N", "Ga", "Ga", "Ga", "N", "Ga", "N", "Ga", "N", "Ga", "N", "Ga", "N", "Ga", "N", "Ga", "N", "Ga", "N", "Ga", "N", "Ga", "N", "Ga", "N", "Ga", "N", "Ga", "N", "Ga", "N", "Ga", "N", "Ga", "N", "Ga", "N", "Ga", "N", "Ga", "N", "Ga", "N", "Ga", "N", "Ga", "N", "Ga", "N", "Ga", "N", "Ga", "Ga", "Ga", "N", "N", "N", "N", "Ga", "Ga", "N", "Ga", "N", "Ga", "N", "N", "Ga", "N", "Ga", "N", "Ga", "Sc", "Ga", "N", "N", "Sc", "Re", "Ga", "Sc", "Re", "Sc", "Re", "Re", "Re", "Re", "Re", "Re", "Sc", "Sc", "Re", "Re", "Sc", "Sc", "Re", "Re", "Re", "Re", "Re", "Re", "Sc", "Sc", "Re", "Re", "Sc", "Sc"], "cartesian_positions_angstrom": [[-0.134, 0.577, -12.573], [-7.37, 1.795, -12.45], [-2.681, 1.892, -12.452], [-7.372, 4.434, -12.47], [-2.672, 4.392, -12.376], [-5.026, 3.078, -12.131], [-0.271, 3.142, -11.227], [-4.947, 0.444, -10.636], [-1.721, 0.403, -10.389], [-8.22, 0.49, -10.069], [-6.342, 2.709, -9.516], [-3.12, 2.852, -9.524], [-0.392, 4.609, -9.315], [-3.25, 0.744, -9.216], [-6.398, 0.734, -9.173], [-9.403, 2.696, -8.809], [-6.372, 3.275, -7.487], [-6.359, 5.229, -7.411], [-3.162, 3.284, -7.42], [-3.221, 5.232, -7.384], [-0.057, 5.114, -7.261], [-9.542, 3.213, -7.026], [-7.98, 0.63, -6.465], [-4.776, 2.632, -6.526], [-1.63, 0.648, -6.441], [-4.79, 0.674, -6.446], [-1.666, 2.59, -6.382], [-7.863, 2.58, -6.388], [-4.784, 0.005, -4.613], [-4.786, 3.239, -4.643], [-1.605, -0.002, -4.581], [-1.61, 3.244, -4.562], [-7.967, -0.005, -4.595], [-7.944, 3.239, -4.569], [-6.377, 2.599, -3.682], [-6.377, 0.642, -3.682], [-3.188, 2.599, -3.682], [-3.188, 0.642, -3.682], [0.0, 2.599, -3.682], [0.0, 0.642, -3.682], [-3.188, 0.002, -1.841], [-3.188, 3.239, -1.841], [0.0, 0.002, -1.841], [0.0, 3.239, -1.841], [-6.377, 0.002, -1.841], [-6.377, 3.239, -1.841], [-4.783, 2.599, -0.92], [-4.783, 0.642, -0.92], [-1.594, 2.599, -0.92], [-1.594, 0.642, -0.92], [-7.971, 2.599, -0.92], [-7.971, 0.642, -0.92], [-1.594, 0.002, 0.92], [-1.594, 3.239, 0.92], [-7.971, 0.002, 0.92], [-7.971, 3.239, 0.92], [-4.783, 0.002, 0.92], [-4.783, 3.239, 0.92], [-3.188, 2.599, 1.841], [-3.188, 0.642, 1.841], [0.0, 2.599, 1.841], [0.0, 0.642, 1.841], [-6.377, 2.599, 1.841], [-6.377, 0.642, 1.841], [0.0, 0.002, 3.682], [0.0, 3.239, 3.682], [-6.377, 0.002, 3.682], [-6.377, 3.239, 3.682], [-3.188, 0.002, 3.682], [-3.188, 3.239, 3.682], [-1.596, 2.598, 4.6], [-1.599, 0.642, 4.597], [-7.968, 2.598, 4.595], [-7.97, 0.642, 4.599], [-4.784, 2.596, 4.594], [-4.779, 0.641, 4.598], [-1.612, 5.196, 6.442], [-4.776, 5.193, 6.444], [-7.963, 5.199, 6.448], [-4.788, 3.24, 6.418], [-7.956, 3.243, 6.421], [-1.601, 3.241, 6.433], [-0.018, 0.659, 7.326], [-9.549, 2.609, 7.332], [-3.207, 2.598, 7.346], [-6.358, 0.648, 7.353], [-6.372, 2.6, 7.361], [-3.192, 0.642, 7.395], [-9.562, 5.218, 9.159], [-3.268, 3.245, 9.156], [-9.491, 3.282, 9.135], [-6.348, 5.221, 9.214], [-6.357, 3.272, 9.188], [-3.242, 5.193, 9.261], [-7.973, 0.714, 9.967], [-4.82, 2.615, 10.196], [-1.577, 2.708, 10.207], [-7.94, 2.694, 10.202], [-1.602, 0.542, 10.242], [-4.798, 0.637, 10.24], [-8.151, 0.395, 11.946], [-1.546, 0.354, 12.298], [-3.323, 3.119, 12.37], [-4.771, 0.479, 12.386], [-6.462, 3.05, 12.596], [-0.136, 3.015, 13.048], [-7.287, 1.672, 14.483], [-2.493, 1.738, 14.48], [-7.291, 4.41, 14.499], [-0.08, 0.432, 14.501], [-2.488, 4.314, 14.52], [-4.804, 3.028, 14.566], [-0.105, 3.036, 16.096], [-4.855, 0.436, 16.036], [-1.663, 0.442, 16.624], [-6.413, 3.034, 16.61], [-3.243, 3.031, 17.13], [-8.005, 0.44, 17.139], [-0.804, 4.292, 18.719], [-5.554, 1.685, 18.753], [-8.052, 3.041, 18.713], [-3.287, 0.438, 18.737], [-0.797, 1.777, 18.716], [-5.575, 4.369, 18.755], [-3.24, 3.028, 20.343], [-7.961, 0.441, 20.275], [-1.674, 0.439, 20.826], [-6.4, 3.021, 20.819], [-0.048, 3.058, 21.248], [-4.839, 0.433, 21.482]]}}], "notes_on_the_results": {"notes": ["in its cell the two crystals have mixed, so the interface isn't abrupt: the barrier there is that of the mixed layer found, and not of the contact's own crystal and face, and the interface energy includes the heat of that reaction, as far as this thin cell and short search let it go", "the search could add or remove atoms at the chemical potentials given, as if from a reservoir, and the interface energy includes what that gained; had the two crystals been their only source, with pure elements left over, the same cells would give 1.31 J/m², or less if those elements reacted in turn"]}, "run_times": ["structure search with the learned potential PET-MAD (130 atoms): 913 s on 16 vCPUs (AMD EPYC).", "r²SCAN relaxation in our DFT code (130 atoms): 302 s on 16 vCPUs (AMD EPYC).", "r²SCAN single point in our DFT code (130 atoms): 734 s on 16 vCPUs (AMD EPYC)."]}